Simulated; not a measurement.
{"formula": "CuAl2O4", "space_group": "I4_1/amd", "property": "a calculation that gave no result", "of": {"calculation": "magnetocrystalline anisotropy", "settings": {"functional": "r2SCAN", "self-consistent": false}}, "method": {"name": "magnetocrystalline anisotropy, for the crystal as relaxed in r²SCAN+U (U = 3 eV on Cu)", "program": "dft"}, "notes": ["The remaining notes are on the crystal's structure and ground state.", "In our tests on ten oxides and oxychlorides of divalent Cu, the gap in r²SCAN with a U missed measured ones by 0.4 eV on average, and was from 1.0 too narrow to 0.4 too wide.", "r²SCAN+U can choose the wrong magnetic order, or give one to a crystal that really has none."], "structure": {"origin_choice": 2, "cell": {"a": 5.851, "c": 7.637}, "sites": [["Cu", "4a", 0, 0.75, 0.125], ["Al", "8d", 0, 0, 0.5], ["O", "16h", 0, 0.0377, 0.2534]], "relaxed_in": "r²SCAN+U (U = 3 eV on Cu)", "starting_structure": "a calculated one from the Open Quantum Materials Database"}, "ground_state": {"method": "r²SCAN+U", "program": "dft", "energy_above_hull_meV_per_atom": 42, "magnetic_order": "antiferromagnetic"}, "notes_on_the_results": {"notes": ["The anisotropy is not settled, since the spins' response to spin–orbit coupling could not be solved in second variation. Self-consistent runs, which don't need that response, weren't made."]}, "run_times": {"this_calculation": ["r²SCAN single point with force-theorem magnetic anisotropy, stopped by an error (28 atoms, 32 k-points, spin-polarised): 33 s on 16 vCPUs (AMD EPYC).", "r²SCAN single point (28 atoms, 32 k-points, spin-polarised): 54 s on 4 vCPUs (AMD EPYC).", "r²SCAN single point (28 atoms, 64 k-points, spin-polarised): 19 s on 16 vCPUs (AMD EPYC).", "pymatgen, Ewald sums of magnetic dipoles: 1 s on 4 vCPUs (AMD EPYC).", "Together these used 18 vCPU-minutes."]}}